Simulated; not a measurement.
{"formula": "BaAl(BO3)F2", "space_group": "P-62c", "property": "point defect", "of": {"defect": "N on O's site"}, "method": {"name": "HSE06 supercell at one k-point, with the atoms held where r²SCAN left them after a search in PBEsol, and corrected for its size", "program": "VASP 6.6.1, with our DFT code for the band gap and the permittivities, and pydefect 0.10.1 for the correction"}, "notes": ["Charges from +3 to −1 were calculated, in a supercell of 64 atoms whose images lie 9.8 Å apart. There, at one mean-value k-point, away from Γ, VASP relaxed 15 defect structures with PBEsol, and then, with r²SCAN, the best at each charge that the defect held. A relaxation stops, often at its first step in the second functional, once it is predicted to gain under 4 meV more in the first or 8 meV in the second, and that gain is counted. One that runs out of steps may have up to 50 meV left. The size correction (after Kumagai and Oba) uses a static permittivity of 8.7 to 9.3 by axis.", "Only the nearest neighbours are listed, so longer bonds may be left out.", "The remaining notes are on the crystal's structure and ground state.", "The gap in r²SCAN is typically 20 to 30% too narrow, by our tests."], "caution": "Some of these results are doubtful; see the notes after them.", "values": {"host_band_gap_eV": 8.3, "stable_charges": null, "transition_levels": [{"charges": "+3/+2", "above_valence_band_eV": 0.94, "below_conduction_band_eV": 7.36}, {"charges": "+2/0", "above_valence_band_eV": null, "below_conduction_band_eV": null}, {"charges": "0/-1", "above_valence_band_eV": 3.42, "below_conduction_band_eV": 4.88}]}, "structure": {"cell": {"a": 4.887, "c": 9.372}, "sites": [["Ba", "2a", 0, 0, 0], ["Al", "2c", "1/3", "2/3", 0.25], ["B", "2d", "2/3", "1/3", 0.25], ["O", "6h", 0.3829, 0.0555, 0.25], ["F", "4f", "1/3", "2/3", 0.0538]], "relaxed_in": "r²SCAN", "starting_structure": "a calculated one from the Materials Project"}, "ground_state": {"method": "r²SCAN", "program": "our DFT code", "energy_above_hull_meV_per_atom": 0, "magnetic_order": "none"}, "notes_on_the_results": {"notes": ["VASP then ran HSE06 on five of the defect's structures and on the perfect cell, with the atoms held. Those are the states that were stable in r²SCAN or might become so, and the hybrid hasn't tested any other charge. The valence-band top is the perfect cell's highest level, moved by r²SCAN's step from its k-point to the true top, and the gap of 8.3 eV is HSE06's by our DFT code.", "The study in r²SCAN has these doubts. The closed shell at a charge of +1 came out unstable beside a stable open one, from whose structure it wasn't started. So a lower form or spin of it may have been missed, and its energy and levels aren't settled. The hybrid ran only on its structures, so a level beside a charge of +1 isn't settled here either.", "As the Fermi level rises through the gap, the defect's charge seems to go from +3 to +2, then 0, then −1. (+3/+2) lies 0.94 eV above the valence-band top and 7.36 eV below the conduction-band bottom. (+2/0) isn't settled, and came out 1.84 eV above the valence-band top and 6.47 eV below the conduction-band bottom. It takes more than one electron at once (negative U), and there the charge +1 lies 0.43 eV higher. (0/−1) lies 3.42 eV above the valence-band top and 4.88 eV below the conduction-band bottom.", "Counting from the valence-band top, the study from r²SCAN's energies, in the same gap, has (+3/+2) at 0.83 eV; (+2/0) at 1.68 eV; (0/−1) at 3.48 eV. Not all of that study's levels are settled.", "At a charge of −1, it has 1 B at 1.38 Å and 1 Al at 1.80 Å, where O had 1 B at 1.37 Å and 1 Al at 1.79 Å. At a charge of 0, with one unpaired electron and 79% of the atoms' spin on one N, it has 1 B at 1.43 Å and 1 Al at 1.86 Å, where O had 1 B at 1.37 Å and 1 Al at 1.79 Å. At a charge of +2, with one unpaired electron and 93% of the atoms' spin on one N and one O, it has 1 O at 1.41 Å, 1 B at 1.51 Å and 1 Al at 1.96 Å, where O had 1 B at 1.37 Å and 1 Al at 1.79 Å, and lies 0.4 Å off the site, and one F atom has moved 0.8 Å towards the defect's site. At a charge of +3, it has 1 O at 1.25 Å and 1 B at 1.50 Å, where O had 1 B at 1.37 Å and 1 Al at 1.79 Å (of which 1 Al is now 2.89 Å away), and lies 0.9 Å off the site, and one F atom has moved 0.9 Å towards the defect's site.", "At a charge of +3, HSE06 leaves a force of 1.4 eV/Å, net of any in the perfect cell, on an atom, so that state might gain up to some tenths of an eV by relaxing.", "In the study in r²SCAN, the last hole at a charge of +3 is bound hardly more deeply, if at all, than one that traps itself in the perfect crystal, which gains 1.19 eV with its self-interaction avoided. So it may belong or pass to the host, and that charge may not be stable. HSE06 often makes so wide a gap too narrow, by a few tenths of an eV or, in the widest, by over 2 eV, so levels may lie further from one edge or both than is given, and one just inside the true gap may be missed."], "on_the_method": {"known_error": "Only two deep acceptors' levels were checked, which were 0.06 and 0.13 eV deeper than measured."}}, "run_times": {"this_property": ["Our DFT code, r²SCAN single point (16 atoms, 75 k-points): 14 s on 4 vCPUs (Intel Xeon).", "Our DFT code, HSE06 single point with band energies (16 atoms, 32 k-points, bands at 2 k-points): 30 s on 16 vCPUs (Intel Xeon).", "Our DFT code, r²SCAN single point with band energies (16 atoms, 108 k-points, bands at 4 k-points): 19 s on 4 vCPUs (Intel Xeon).", "Our DFT code, r²SCAN DFPT Γ-point phonons, permittivity and Born charges with their ground state (16 atoms, 75 k-points, further k-points of its own for the field's response): 27 s on 16 vCPUs (AMD EPYC).", "pydefect, finite-size charge corrections, 21 runs: 1 to 3 s each on 4 vCPUs, summing to 48 s.", "Its runs, timed or not, include those on the perfect crystal, and the semilocal search for the defect's structures."]}}